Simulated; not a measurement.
{"fragment": "F", "formula": "F", "covered_by": "O*, 8 in the cell, or 7.9 a nm²", "face": "Ru(0001)", "about": "Part of a network of reactions for the thermal atomic layer deposition of Ru on itself. The slab was cut from the crystal at rev-vdW-DF2's lattice (a = 2.711, c = 4.276 Å), and is 6.4 Å thick, with its lowest 50% of atoms held. In rev-vdW-DF2's tests of this slab with Cl, CO and an adatom, a finer k-mesh than the energies' moved an energy of adsorption by up to 0.01 eV (0.5%), a wider cell (where the site was the same) by 0.01 eV (0.6%), and more held layers by 0.07 eV (3.3%), where the percentages are of those energies' mean size.", "method": "Plane-wave PAW DFT in our DFT code. rev-vdW-DF2 made the structures and vibrations, from starts that learned potentials proposed, and r²SCAN+rVV10, optB88-vdW and RPBE are single points on those structures. optB88-vdW is close kin to rev-vdW-DF2, so their agreement shows little. RPBE has no dispersion, so it binds large fragments too weakly, to the slab and to each other. A star marks what is adsorbed. Energies are electronic, with no zero-point energy unless they say so. PET-MAD ran with D3 dispersion. The slab is Ru64, with its lowest 32 atoms held, in a cell of 1.02 nm² by 22.5 Å, with a dipole correction. Its k-mesh is 2×2 shifted for structures and 3×3 shifted for energies, which are extrapolated from a Gaussian smearing of 0.2 eV. Each energy had a search for lower electronic states. rev-vdW-DF2's also tested for a magnet, and the other methods have spin only where it found one. In a bond or a structure the slab's atoms are marked (s) and the layer's (l), and z is from the slab's highest atom under the layer alone. Atoms count as bonded within 1.22 times the sum of their covalent radii plus 0.1 Å, and hollows of different stacking aren't told apart. Wavenumbers are with the slab held still, so by the reduced mass the stretch of a bond to one of its atoms is too low, by up to about half where that atom is much the lighter. The layer is held still too, so the stretch of a heavy atom's bond to one of its light atoms can be several times too low. The layer's copies are spectators, and whatever the equation names is added to them. Every structure has that same count, which stay whole on the slab but are arranged anew, and its energy is taken against the layer alone, as its own search arranged it, which needn't be the lowest way. What is added can squeeze the spectators into the rest of a small cell, which can cost more than on a wide face at this coverage. Only a metal atom that is added, bare or in a complex, may bond to spectators, and not if one of its ligands is their like. Any other bond to one counts as another species, and so as another step. Whether such a layer would form, or last at a process's temperature, isn't tested here.", "the_layer_alone_in_rev-vdW-DF2": {"copies_by_their_bonds": {"O to 3 Ru": 8}}, "known_errors": ["Against 9 binding energies of H, O and small molecules on Ru, Rh and Ir, derived from measurements, the mean absolute error was 0.33 eV (29% of the mean size) in rev-vdW-DF2, 0.49 (43%) in r²SCAN+rVV10, 0.33 (29%) in optB88-vdW and 0.29 (25%) in RPBE. In rev-vdW-DF2, all of them were too strong. RPBE's error is mostly that of NH₃ and two alkanes, which it binds too weakly or not at all. In rev-vdW-DF2, 7 differences between them of over 0.2 eV (0.61 on average) were 25% off, and 100% had the right sign. So rev-vdW-DF2 missed our pass mark (0.2 eV and 25%, with differences under 50% off and 85% right in sign). Trends between faces are barely tested. No measured case had a halogen, a precursor or a large ligand, or was on Mo or a compound.", "That check is of clean faces. Among spectators only two values were checked, water's binding among O on Ru and CO's barrier to burning among O on Rh (with 0.44 of a layer, against the measured 0.5), and the mean absolute error was 0.18 eV (20% of the mean size) in rev-vdW-DF2, 0.33 (37%) in r²SCAN+rVV10, 0.18 (21%) in optB88-vdW and 0.27 (30%) in RPBE. These are too few for a pass.", "A lower arrangement may exist. A fragment that is no step's reactant has seldom had such a start.", "Of 161 random states and tops on covered faces, a search twice as long from another seed found one lower by over 0.1 eV for 29 (18%), by 1.12 eV at most, and only a higher one for 25. It found one for 1 of the 2 that had none.", "In 14 random cases with no spin in the narrower cells, VASP's r²SCAN+rVV10 gave the saddles' heights over their two ends within 0.008 eV of this program's on average (1.0% of their mean size), and 0.04 eV at worst."], "search": "The learned potential PET-MAD relaxed 56 starts, and then 32 changes to the lowest. Another learned potential relaxed the lowest again. DFT relaxed 5 of the proposed structures.", "reaction": "F(g) → F*", "its_energy_eV": {"covered": {"rev-vdW-DF2": -3.8, "r²SCAN+rVV10": -3.64, "optB88-vdW": -3.77, "RPBE": -3.32, "range": "0.48 eV, 13% of their mean size (0.16 eV without RPBE)", "signs": "agree"}, "clean": {"rev-vdW-DF2": -4.28, "r²SCAN+rVV10": -4.22, "optB88-vdW": -4.25, "RPBE": -3.74}}, "rise_from_the_clean_face_eV": {"rev-vdW-DF2": 0.48, "r²SCAN+rVV10": 0.58, "optB88-vdW": 0.48, "RPBE": 0.41, "range": "0.17 eV, 35% of their mean size (0.10 eV without RPBE)", "signs": "agree"}, "in_rev-vdW-DF2": {"bonded": "F to 1 Ru", "bonded_on_the_clean_face": "F to 3 Ru", "bonds_to_the_slab_Å": {"F1–Ru(s)": [1.93]}, "bader_charge_e": -0.58, "work_function_eV": {"the_layer_alone": 6.06, "with_it": 6.45}, "wavenumbers_cm-1": "117 125 505", "to_the_nearest_spectators_Å": ["F1–O(l) 3.13", "F1–O(l) 3.14", "F1–O(l) 3.22"], "structure_Å": "F1 0.00 0.00 1.82; Ru(s) -0.01 0.00 -0.11; O(l) 2.63 -1.56 1.13; O(l) -2.67 -1.50 1.13; O(l) 0.01 3.14 1.13"}, "run_times": ["a search for a fragment's layers with the learned potential PET-MAD (82 atoms): 707 s on 16 vCPUs (AMD EPYC).", "anneals by molecular dynamics, and relaxations with a learned potential, and not DFT (72 atoms): 100 s on one shared H100.", "relaxations with a learned potential, and not DFT, 2 runs (72 to 73 atoms): 1 s each on one shared H100.", "rev-vdW-DF2 relaxation of a slab in our DFT code, 9 runs (72 to 73 atoms): 32 to 146 s each on 16 vCPUs (AMD EPYC, Intel Xeon).", "rev-vdW-DF2 single point on a slab in our DFT code, with a search for lower electronic states, 3 runs (72 to 73 atoms): 19 to 314 s each on 16 vCPUs (AMD EPYC).", "a search for a fragment's poses with the learned potential PET-MAD (65 atoms): 40 s on 16 vCPUs (AMD EPYC).", "a search for a fragment's poses among spectators with the learned potential PET-MAD (73 atoms): 93 s on 16 vCPUs (AMD EPYC).", "r²SCAN+rVV10 single point on a slab in our DFT code, with a search for lower electronic states, 2 runs (72 to 73 atoms): 129 to 308 s each on 16 vCPUs (AMD EPYC, Intel Xeon).", "optB88-vdW single point on a slab in our DFT code, with a search for lower electronic states, 2 runs (72 to 73 atoms): 36 to 44 s each on 16 vCPUs (AMD EPYC).", "RPBE single point on a slab in our DFT code, with a search for lower electronic states, 2 runs (72 to 73 atoms): 29 to 73 s each on 16 vCPUs (AMD EPYC, Intel Xeon).", "rev-vdW-DF2 force constants of an adsorbate by finite differences in our DFT code (73 atoms): 85 s on 16 vCPUs (AMD EPYC)."]}